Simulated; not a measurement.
{"formula": "CsRbK2OBr2", "space_group": "I4mm", "property": "effective masses", "method": {"name": "r²SCAN+rVV10 without spin–orbit coupling or phonons, as the bare bands' conductivity masses, averaged over each edge's carriers at 300 K", "program": "The DFT code and BoltzTraP2 26.3.1", "known_error": "In our tests against HSE06 with spin–orbit coupling, r²SCAN's mean masses were 8% off for the electrons of 12 semiconductors and 13% off for the holes of nine, which were mostly too light."}, "notes": ["A carrier's mass is the harmonic mean over directions.", "The distance to the next band is the least at one k-point, among the states within 0.1 eV of the edge.", "Values are capped at 50 mₑ. A heavier mass is only rough, and the interpolation's noise can make it far too light.", "The remaining notes are on the crystal's structure and ground state.", "The gap in r²SCAN+rVV10 is typically 20 to 30% too narrow, by our tests."], "structure": {"cell": {"a": 5.19, "c": 17.377}, "sites": [["Cs", "2a", 0, 0, 0], ["Rb", "2a", 0, 0, 0.3116], ["K", "4b", 0, 0.5, 0.1569], ["O", "2a", 0, 0, 0.1582], ["Br", "2a", 0, 0, 0.5208], ["Br", "2a", 0, 0, 0.7882]], "relaxed_in": "r²SCAN+rVV10", "starting_structure": "a calculated one from the Open Quantum Materials Database"}, "values": {"electron_mass_mₑ": 0.42, "electron_masses_by_direction_mₑ": {"in the ab plane": 0.4, "along c": 0.44}, "electron_density_of_states_mass_mₑ": 0.41, "effective_density_of_conduction_states_at_300_K_per_cm3": 6.5e+18, "conduction_bottom_at": "Γ", "distance_to_the_next_conduction_band_eV": 0.9, "hole_mass_mₑ": 2.0, "hole_masses_by_direction_mₑ": {"in the ab plane": 1.4, "along c": "over 50"}, "hole_density_of_states_mass_mₑ": 6.4, "effective_density_of_valence_states_at_300_K_per_cm3": 4e+20, "valence_top_at": "Γ", "distance_to_the_next_valence_band_eV": 0.0}, "ground_state": {"method": "r²SCAN+rVV10", "program": "dft", "energy_above_hull_meV_per_atom": 4, "magnetic_order": "none"}, "notes_on_the_results": {"notes": ["Holes, whose edge lies at Γ: 1.36 mₑ in the ab plane and 100 along c, with a harmonic mean of 2.03. Their density-of-states mass, with all bands and valleys, is 6.38 mₑ. Two bands meet at the edge, to within 5 meV."]}, "run_times": {"this_property": ["r²SCAN+rVV10 single point with band energies, 2 runs (7 atoms, 36 k-points): 10 s (bands at 1 k-point) and 14 s (bands at 30 k-points) on 4 vCPUs (Intel Xeon).", "r²SCAN+rVV10 single point with band energies, 5 runs (7 atoms, 36 k-points): from 8 s (bands at 157 k-points) to 17 s (bands at 320 k-points) on 16 vCPUs (Intel Xeon), summing to 64 s.", "BoltzTraP2, band interpolation and Boltzmann transport (7 atoms, 4 bands, 527 irreducible k-points): 16 s on 4 vCPUs (AMD EPYC).", "Together these used 20 vCPU-minutes."]}}